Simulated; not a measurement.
{"defect": "a dangling bond on N, backed by two Ga and one Al", "passivant": "O in place of the N", "place": "1.0 Å into the Al₀.₂₅Ga₀.₇₅N from interface 2, the N face, (000-1), of Al₀.₂₅Ga₀.₇₅N under Si₃N₄", "stack": "Si₃N₄ on the polar faces of Al₀.₂₅Ga₀.₇₅N", "series": ["one dangling bond's passivants (at H161, a dangling bond on N, backed by two Ga and one Al) in a stack of Si₃N₄ on the polar faces of Al₀.₂₅Ga₀.₇₅N, by the passivant", "O in place of the N on the dangling bonds in a stack of Si₃N₄ on the polar faces of Al₀.₂₅Ga₀.₇₅N", "O in place of the X (X is the site's own atom), at the dangling bond that H161 leaves in a stack of Si₃N₄ on the polar faces of Al₀.₂₅Ga₀.₇₅N, and in stacks of the same bonding, by the channel's share of Al"], "model": "The clean cell has 292 atoms and is 11.5 × 11.5 Å in the plane. It repeats 12 Å of Al₀.₂₅Ga₀.₇₅N and 11 Å of amorphous Si₃N₄, with no vacuum. In the plane the Al₀.₂₅Ga₀.₇₅N has r²SCAN's lattice constant of GaN (a = 3.184 Å). About a quarter of each plane's cations are Al, at random, but its band edges are an ordered alloy's. The film is one small network of about 3.0 g/cm³, which stands in for the glass. 10% of its atoms are H, which its band edges and permittivity leave out. Interface 1 has ten Ga–N and three Al–N bonds to the film. Interface 2 has seven N–Si bonds to the film, with three threefold N atoms left unbonded to it. Both faces' bonding was chosen by counting electrons, to fill every bond and to offset the crystal's polarisation. In r²SCAN the highest filled level, which lies mostly on N in the film, is 0.5 eV over the channel's valence edge. The cell has one twofold N atom, five fourfold N atoms and one fivefold Si atom. The cell has the bonds of a model of Si₃N₄ on the polar faces of GaN. That is one of 48 networks that were annealed by switching bonds under a model of springs, with 21 H atoms on chosen sorts of site. The learned potential PET-MAD relaxed the lowest, and r²SCAN chose among eight for a low energy, a clean gap, a small field in the channel and a usual density. The cell was aged until 47 anneals and pushes with PET-MAD proposed nothing that r²SCAN put 0.01 eV lower. r²SCAN then relaxed its atoms and its period. A real interface has many local structures, and this is only one.", "method": "Plane-wave PAW DFT in our DFT code, with waves that fade out about a cutoff of 510 eV and end at 561, the one k-point (¼, ¼, ¼) and 0.01 eV of Gaussian smearing. The meta-GGA r²SCAN and the screened hybrid HSE06 each relaxed all the atoms, at a fixed lattice. The learned potential PET-MAD, which knows no charge, relaxed 21 starts of the bare defect and 17 with the passivant, and proposed their forms. Rough neutral single points, and then the relaxed states' orbitals, suggested which charges could be stable with the Fermi level between about 0.0 and 4.9 eV on HSE06's scale below. No charge past ±4 was tried, nor past ±2 in a cell that differs from the clean one only by an O atom or an added H. r²SCAN relaxed the likeliest forms, and any that were built by rule, with the charge +1, 0 or −1 when bare and +1 or 0 with the passivant. HSE06 relaxed the lowest of them, and further starts. Each charge's lowest state was then solved again with a free spin and a search for lower electronic states. A charge counts only if it stays at the defect, and its periodic images are removed by this study's own solution of Komsa and Pasquarello's model for layered dielectrics. The single points are only of the charges that HSE06 holds. So small a cell can't show a shallow level. A layer's band edges are calculated apart, in the same functional on a k-mesh, and lined up by the potential at its inner atoms. They are the bulk material's, and lack a thin layer's confinement, though a monolayer's are those of the lone sheet. A crystal's have r²SCAN's shift from spin–orbit coupling, which nothing else has, and a glass's lie in the tails of its bands. No energy has vibrations or temperature.", "known_errors": "Against 10 measured activation energies of H₂'s reaction with dangling bonds and of the H's loss, with zero-point terms, HSE06 was 0.35 eV off on average (16% of their size). That missed our marks, but beat predicting no change between like cases. The others' mean misses were: HISS 0.36 eV (17%), r²SCAN 0.39 eV (18%). At the Si and Ge of a channel, its barriers counted from H₂ in the gas were on average 0.33 eV too low (21%), and its energies to free an H atom 0.48 eV too high (18%). Some of the measured barriers count from H₂ dissolved in the oxide, which could move that first error by 0.1 eV (6%) either way. Those are all in Si, SiGe, SiC or SiO₂, and no other material's, passivant's or step's energy was checked. r²SCAN's anharmonic X–H stretches were on average 2.6% from 12 measured ones, some of them on free surfaces. That failed our check, as it did no better between like cases than predicting no change. Against 10 measured levels of dangling bonds at Si and SiC under SiO₂, HSE06 was 0.58 eV off on average (28% of the gap). That failed our check, as it did no better between like cases than predicting no change. On Si its +1/0 levels were on average 0.31 eV too low (28%), and its 0/−1 levels 0.13 eV too high (12%). On SiC those of a C adatom over a second-layer C, which may not be the measured centre, were 2.01 eV too high (62%). On the hollow site, which was tried afterwards, its +1/0 level was 0.43 eV too low (13%), and its 0/−1 level 0.92 eV too high (28%). Against 46 measured levels of main-group defects in bulk crystals, placed in the middle of such stacks' channels, HSE06 gave a value for 43, and was 0.13 eV off on average (7% of the gap). That missed our marks, but beat predicting no change between like cases. Against 24 measured levels of transition metals placed likewise, HSE06 was 0.18 eV off on average (13% of the gap). That passed our check. Against 9 measured levels in insulators, which are less surely assigned, HSE06 gave a value for 7, and was 0.54 eV off on average (8% of the insulator's calculated gap), mostly too low. That missed our marks, but beat predicting no change between like cases. Against 36 measured valence offsets at insulators, HSE06 was 0.73 eV off on average (36% of their size), mostly too low. That missed our marks, but beat predicting no change between like cases. HSE06's isotropic hyperfine couplings were a median of 22% from 9 measured ones. That missed our marks, but beat predicting no change between like cases. This stack's HSE06 barrier for holes from Al₀.₂₅Ga₀.₇₅N into amorphous Si₃N₄, at its (0001) face, is 0.83 eV (19% of the latter layer's calculated gap) under one laboratory's measurement. This stack's HSE06 barrier for electrons from Al₀.₂₅Ga₀.₇₅N into amorphous Si₃N₄, at its (0001) face, is 0.70 eV (94%) over one laboratory's measurement. At the nitride's K centre (a dangling bond on Si with three N behind it), HSE06 had the neutral's spin on that Si, as measured, at 6 of 6 sites, and the measured negative U at 2 of 6 sites (with no value at 1). The mean of its two levels was 1.22 eV too low (27% of the gap). This is no independent check. A 4×4 k-mesh moved r²SCAN's formation energies of seven defects by up to 0.03 eV (about 1%) in a stack on Si that is 12 Å wide, and a Si vacancy's by 0.18 eV (about 5%) in one of 11 Å. The search for forms had one round unless the method says two, and it can miss a lower one, above all in a glass. After one round, a harder search put some charge over 0.1 eV lower in r²SCAN in 18 of 70 random defects, by 0.55 eV on average (19% of those formation energies) and up to 1.3. After two, a third round did so in 8 of 50 others, by 0.47 eV on average (23% of those formation energies) and up to 1.0. A state with fewer than two unpaired electrons had our DFT code's light search for lower electronic states, and its standard one lowered none of 180 such states. In 139 defects, VASP's r²SCAN levels on the same structures differed by 0.02 eV on average (0.8% of the first layer's HSE06 gap). In 73 cases drawn at random, a wider search from another seed found a passivated form over 0.1 eV lower in r²SCAN for 21, by up to 3.44 eV (74% of its binding energy). In 69 cases, VASP's r²SCAN binding energy on the same structures differed by 0.03 eV on average (0.5%).", "notes": ["Where a charge has rebonded, that goes into its binding and reaction energies too.", "In HSE06 the valence band of amorphous Si₃N₄ reaches into the gap of Al₀.₂₅Ga₀.₇₅N, to 0.48 eV, so a level or a Fermi level under that lies in that band.", "Bare: In HSE06's charge +1 and −1 every held start rebonded, so that the defect left the site at which it was made, or spread into the glass. A level to a charge that stayed includes that rearrangement, which needn't be undone when the carrier returns.", "Bare: In r²SCAN charge 0 lies 0.50 eV lower, by its relaxation alone, once the defect has moved to a site nearby, which isn't counted here.", "Bare: In HSE06's charge +1 the stack's own anions have bonded to each other (N173–N237), which takes two holes. A level that makes such a bond may be the stack's own, and the search reaches it beside only some defects.", "With the passivant: None of the other charges that were tried gave HSE06 a deep level in that range. This cell can't show a shallow level."], "conventions": "Edges, levels and orbitals count from each functional's own valence edge of Al₀.₂₅Ga₀.₇₅N, where that layer comes nearest to the bare defect. A built-in field makes that edge vary with depth, which moves any energy that changes the charge. A binding energy is what it takes to remove the passivant, and a reaction energy is negative where passivation gives energy off. An energy at an edge or at mid-gap has the Fermi level there in Al₀.₂₅Ga₀.₇₅N, and each defect in its lowest held charge. Atoms keep their numbers in the clean stack, added ones follow those, and z runs across the layers. Each near atom is at its periodic image nearest the defect, so a bond may cross the cell's edge. An IAO charge is an atom's charge in our DFT code's intrinsic atomic orbitals.", "band_edges_eV": {"HSE06": {"Al₀.₂₅Ga₀.₇₅N": {"valence": 0.0, "conduction": 3.72}, "amorphous Si₃N₄": {"valence": 0.48, "conduction": 4.92}}, "HISS": {"Al₀.₂₅Ga₀.₇₅N": {"valence": 0.0, "conduction": 4.6}, "amorphous Si₃N₄": {"valence": 0.43, "conduction": 5.71}}, "TASK": {"Al₀.₂₅Ga₀.₇₅N": {"valence": 0.0, "conduction": 3.68}, "amorphous Si₃N₄": {"valence": 0.56, "conduction": 5.07}}, "r²SCAN": {"Al₀.₂₅Ga₀.₇₅N": {"valence": 0.0, "conduction": 2.9}, "amorphous Si₃N₄": {"valence": 0.56, "conduction": 4.12}}, "G₀W₀ from HSE06, in the bulk crystal, on HSE06's scale, with no like correction to the defect's levels": {"known_error": "G₀W₀'s edges aren't shown to be better than the hybrids'. It has no vertex terms or vibrations, its gap of Si is 1.41 eV, or 26% over the 1.12 measured at room temperature, and a start from r²SCAN made seven crystals' gaps 6 to 15% narrower.", "Al₀.₂₅Ga₀.₇₅N": {"valence": -0.83, "conduction": 3.66}}}, "reaction_energy_at_mid-gap_eV": {"exchanging atoms with O₂ molecules and N₂ molecules": {"HSE06": -3.71, "HISS": -3.85, "r²SCAN": -3.56}}, "effect on the gap of Al₀.₂₅Ga₀.₇₅N": {"bare, it has a deep level in the gap, with a charge that has rebonded; with the passivant, it is neutral across the gap": ["HSE06", "HISS", "r²SCAN"]}, "lowest_held_charges_as_the_Fermi_level_rises_through_that_gap": {"bare": {"HSE06": ["+1", "−1"], "HISS": ["+1", "−1"], "TASK": ["+1", "−1"]}, "passivated": {"HSE06": ["0"], "HISS": ["0"], "r²SCAN": ["0"]}}, "charge_transition_levels_eV": {"bare": {"+1/0, which are never the lowest together in HSE06": {"HSE06": 2.13, "HISS": 2.33, "TASK": 1.32}, "+1/−1": {"HSE06": 1.6, "HISS": 1.94, "TASK": 1.04}, "0/−1, which are never the lowest together in HSE06": {"HSE06": 1.07, "HISS": 1.55, "TASK": 0.76, "r²SCAN": 0.63}}, "passivated": "No deep level was found."}, "agreement_of_the_functionals": {"all_give_the_reaction_with_the_elements_one_sign": true, "all_give_one_effect_on_the_gap": true}, "bare_at_mid-gap_in_HSE06": [{"charge": "−1", "net_spin_moment_mu_B": 0, "atoms": [{"atom": "N14", "bonds_angstrom": {"Si204": 1.866, "Al30": 1.896, "Ga27": 1.956, "Ga19": 1.982}, "bond_angles_degrees": [105.7, 107.5, 109.6, 110.5, 111.1, 112.3], "iao_charge": -0.94, "iao_charge_in_the_clean_stack": -0.86}, {"atom": "Si204", "bonds_angstrom": {"N173": 1.714, "N263": 1.775, "N183": 1.834, "N14": 1.866}, "bond_angles_degrees": [97.2, 100.7, 102.9, 112.8, 117.5, 120.4], "iao_charge": 1.44, "iao_charge_in_the_clean_stack": 1.42}, {"atom": "N237", "bonds_angstrom": {"Si228": 1.696, "Si212": 1.709, "Si222": 1.804}, "bond_angles_degrees": [92.0, 93.9, 126.9], "iao_charge": -1.15, "iao_charge_in_the_clean_stack": -1.1}], "new_bonds_angstrom": {"N14–Si204": 1.87}, "broken_bonds_angstrom": {"Si204–N237": 2.43}, "largest_move_of_a_host_atom_angstrom": {"within 5 Å": 2.0, "beyond": 0.12}, "included_correction_for_periodic_images_eV": 0.08}], "passivated_in_HSE06": [{"charge": "0", "net_spin_moment_mu_B": 0, "atoms": [{"atom": "O293", "bonds_angstrom": {"Al30": 1.816, "Ga27": 1.911, "Ga19": 1.946}, "bond_angles_degrees": [112.2, 117.0, 118.8], "iao_charge": -0.79}], "new_bonds_angstrom": {"Ga19–O293": 1.95, "Ga27–O293": 1.91, "Al30–O293": 1.82}, "largest_move_of_a_host_atom_angstrom": {"within 5 Å": 0.14, "beyond": 0.05}, "included_correction_for_periodic_images_eV": 0.0, "near_atoms_angstrom": {"O293": [0.0, 0.0, 0.0], "Al30": [1.71, 0.53, 0.3], "Ga27": [-0.51, -1.78, 0.48], "Ga19": [-1.4, 1.3, 0.37], "N45": [1.72, 0.5, 2.22], "Si204": [0.02, -0.18, -2.89], "Ga59": [-0.05, 0.0, 2.95], "N34": [-1.41, 1.23, 2.33], "N263": [-1.71, -0.11, -2.49], "N42": [-0.56, -1.81, 2.4], "H184": [-0.07, 2.03, -2.35], "N15": [3.04, -0.75, -0.18], "N173": [0.97, -1.54, -2.55], "N13": [0.8, -3.05, -0.1], "N7": [-0.94, 3.0, -0.22], "N183": [0.72, 1.48, -2.71], "H174": [0.77, -2.87, -1.11]}}], "charges_tried_and_not_held_with_the_passivant": {"HSE06": {"+1": "the charge or a change of bonds went elsewhere in the stack"}, "r²SCAN": {"+1": "a hole lay in the stack's own filled states, wholly or in part"}}, "run_times": ["r²SCAN relaxation in our DFT code, 7 runs (291 to 292 atoms): 58 to 571 s each on 16 vCPUs (AMD EPYC, Intel Xeon).", "search of the defect's forms with the learned potential PET-MAD, 2 runs (291 atoms): 226 to 1,180 s each on 16 vCPUs (AMD EPYC).", "r²SCAN single point with a search for lower states in our DFT code, 3 runs (291 to 292 atoms): 137 to 411 s each on 16 vCPUs (AMD EPYC, Intel Xeon).", "r²SCAN rough single points on the proposed forms in our DFT code, 3 runs (291 atoms): 61 to 113 s each on 16 vCPUs (AMD EPYC).", "HSE06 relaxation in our DFT code (292 atoms): 342 s on 16 vCPUs (AMD EPYC).", "HSE06 single point with a search for lower states in our DFT code, 4 runs (291 to 292 atoms): 37 to 51 s each on one H200.", "HSE06 relaxation in our DFT code, 3 runs (291 atoms): 15 to 49 s each on one H200.", "HISS single point with a search for lower states in our DFT code, 4 runs (291 to 292 atoms): 59 to 70 s each on one H200.", "TASK single point with a search for lower states in our DFT code, 4 runs (291 to 292 atoms): 134 to 227 s each on 16 vCPUs (AMD EPYC, Intel Xeon).", "r²SCAN relaxation in our DFT code, 3 runs (291 atoms): 13 to 29 s each on one H100.", "r²SCAN single point with a search for lower states in our DFT code (291 atoms): 13 s on one H100.", "HSE06 relaxation in our DFT code, 2 runs (291 atoms): 17 to 82 s each on one H100.", "HSE06 single point with a search for lower states in our DFT code (291 atoms): 41 s on one H100.", "HISS single point with a search for lower states in our DFT code (291 atoms): 51 s on one H100."]}